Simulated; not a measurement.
{"material": "ZrW₂ on H-terminated diamond(111)", "family": "contacts to diamond", "design": {"semiconductor": "diamond", "face": "(111)", "contact": "ZrW2", "termination": "H"}, "name": "ZrW₂ on H-terminated diamond(111)", "semiconductor": "diamond", "semiconductor_face": "(111)", "contact": "ZrW2", "contact_structure": "relaxed from COD 1540828", "contact_space_group": "Fd-3m", "spin": "none, so any magnetic order is left out", "terminating_element": "H", "segregated_element": null, "method": "Periodic cells of alternating semiconductor and contact, each with two interfaces and its own orientation of the contact, which takes the strain. The learned potential PET-MAD chose each cell's endings and arrangement. Our DFT code then relaxed all but the semiconductor's middle in r²SCAN (PAW, 480 eV). A barrier joins r²SCAN's Fermi level to the bulk's HSE06 band edges through the electrostatic potential in that middle, with spin–orbit coupling in the valence edge. It and the interface energy are means of the cell's two interfaces. The interface energy is against the bulk semiconductor and the strained contact, whose strain energy is the learned potential's, at the chemical potentials given, which are in the middle of any range that is left free, and against the pure element for any added atoms. That with no reservoir has each cell at the potentials that favour it least, of those that the two crystals allow. A relaxation has settled once its forces are under 0.12 eV/Å and the next step promises under 0.03 eV, or once they are under 0.35 eV/Å and two steps have gained under 0.03 eV.", "check_against_measurements": {"summary": "This method failed its comparison with measurements on such contacts. Against published hole barriers of 38 contacts on bare or terminated diamond, it was 0.62 eV off (root mean square), and 0.31 eV too high on average. The difference between two contacts or terminations was 0.66 eV off, which ties with the 0.67 eV of predicting none. Compounds and interface energies are unchecked. That comparison came before terminated faces were made to keep their order, and a rerun of most of those cases was no better. The calculated gap is 5.30 eV, against a measured 5.47 (as quoted by Baumann and Nemanich, Journal of Applied Physics 83, 2072, 1998). So these values are this method's, and aren't known to be a real contact's.", "properties": {}}, "notes": ["every interface is clean and at 0 K; the search lets the outer 3 to 4 Å of each crystal mix, which for a reactive metal can take up most or all of the contact, as that may be only 11 Å thick", "the search is short and can miss the lowest arrangement, and the barriers have no image lowering or band bending", "the k-mesh is shifted to leave out the zone's centre, so states at a band's very edge aren't sampled; a negative barrier means that the Fermi level lies in the band, and its size is rough", "VASP supplied the band edges' small steps from the k-mesh to the true extrema, and the spin–orbit shift", "each face has one terminating atom for each of its outer atoms, and the search favoured arrangements that keep that layer on it under the contact"], "electron_barrier_eV": 4.1, "hole_barrier_eV": 1.19, "hse06_band_gap_eV": 5.3, "interface_energy_J_per_m2": 1.89, "interface_energy_with_no_reservoir_J_per_m2": 1.95, "values_are": "means over the cells", "cells_without_a_result": 0, "barrier_standard_error_eV": 0.1, "barrier_standard_error_is": "from the 0.14 eV by which such a contact's cells usually scatter", "chemical_potentials_against_the_elements_eV": {"C": 0.0, "Zr": -0.21, "W": -0.1}, "cells": [{"contact_face": "(311)", "contact_strains_percent": [-2.5, -6.7], "area_angstrom2": 43.9, "formula": "C160H16W21Zr12", "electron_barrier_eV": 4.11, "hole_barrier_eV": 1.19, "interface_energy_J_per_m2": 1.89, "k_mesh": [6, 4, 1], "largest_force_eV_per_angstrom": 0.195, "relaxation_settled": true, "thickest_mixed_layer_angstrom": 0.0, "contact_atoms": 33, "contact_atoms_over_3.6_angstrom_from_the_semiconductors": 33, "structure_from_the_learned_potential": {"lattice_angstrom": [[-5.035, 0.0, 0.0], [2.518, -8.722, 0.0], [-0.028, 0.421, 39.034]], "species": ["Zr", "W", "W", "W", "Zr", "W", "Zr", "W", "W", "W", "Zr", "H", "H", "H", "H", "H", "H", "H", "H", "C", "C", "C", "C", "C", "C", "C", "C", "C", "C", "C", "C", "C", "C", "C", "C", "C", "C", "C", "C", "C", "C", "C", "C", "C", "C", "C", "C", "C", "C", "C", "C", "C", "C", "C", "C", "C", "C", "C", "C", "C", "C", "C", "C", "C", "C", "C", "C", "C", "C", "C", "C", "C", "C", "C", "C", "C", "C", "C", "C", "C", "C", "C", "C", "C", "C", "C", "C", "C", "C", "C", "C", "C", "C", "C", "C", "C", "C", "C", "C", "C", "C", "C", "C", "C", "C", "C", "C", "C", "C", "C", "C", "C", "C", "C", "C", "C", "C", "C", "C", "C", "C", "C", "C", "C", "C", "C", "C", "C", "C", "C", "C", "C", "C", "C", "C", "C", "C", "C", "C", "C", "C", "C", "C", "C", "C", "C", "C", "C", "C", "C", "C", "C", "C", "C", "C", "C", "C", "C", "C", "C", "C", "C", "C", "C", "C", "C", "C", "C", "C", "C", "C", "C", "C", "C", "C", "C", "C", "C", "C", "H", "H", "H", "H", "H", "H", "H", "H", "Zr", "W", "Zr", "W", "Zr", "W", "W", "W", "Zr", "W", "Zr", "W", "W", "W", "Zr", "W", "Zr", "W", "W", "W", "Zr", "W"], "cartesian_positions_angstrom": [[-1.231, -6.128, -17.192], [-2.499, -0.18, -16.898], [0.027, -0.178, -16.896], [1.287, -4.545, -16.894], [-1.233, -2.971, -16.632], [1.287, -6.891, -15.656], [-3.757, -2.112, -14.878], [-1.252, -0.589, -14.647], [-2.462, -4.802, -14.578], [0.022, -4.828, -14.574], [-1.234, -7.64, -14.328], [0.011, -8.729, -11.606], [-1.26, -6.515, -11.602], [2.5, -8.721, -11.602], [-1.255, -2.185, -11.609], [-3.78, -2.172, -11.607], [1.258, -6.537, -11.592], [-2.514, -4.355, -11.609], [-0.004, -4.364, -11.611], [-1.259, -2.179, -10.505], [-0.005, -8.713, -10.496], [1.257, -6.54, -10.493], [-3.778, -2.18, -10.502], [2.51, -8.715, -10.493], [-1.26, -6.537, -10.491], [-2.517, -4.362, -10.501], [-0.002, -4.363, -10.504], [-1.265, -7.994, -10.018], [-2.521, -5.813, -10.013], [-3.778, -3.635, -10.019], [1.253, -7.994, -10.018], [-1.258, -3.633, -10.022], [-0.001, -1.45, -10.018], [-2.518, -1.449, -10.02], [0.002, -5.812, -10.016], [-3.779, -3.634, -8.475], [1.254, -7.991, -8.473], [-1.263, -7.993, -8.468], [-2.517, -5.808, -8.47], [0.001, -1.45, -8.468], [-1.259, -3.632, -8.472], [-2.521, -1.449, -8.469], [-0.004, -5.812, -8.473], [-0.003, -7.263, -7.959], [-3.777, -0.724, -7.955], [-2.524, -7.262, -7.959], [-1.26, -0.722, -7.96], [-2.52, -2.907, -7.964], [-0.001, -2.906, -7.961], [1.255, -5.088, -7.957], [-1.258, -5.083, -7.963], [-0.001, -7.269, -6.418], [-2.518, -7.266, -6.418], [-3.776, -0.721, -6.417], [-1.259, -0.72, -6.418], [0.006, -2.909, -6.42], [-2.514, -2.906, -6.422], [1.257, -5.088, -6.416], [-1.26, -5.079, -6.422], [1.259, -6.54, -5.905], [-0.002, -8.723, -5.902], [0.0, -4.361, -5.905], [2.52, -8.72, -5.908], [-1.253, -2.176, -5.909], [-3.773, -2.174, -5.906], [-1.26, -6.535, -5.903], [-2.522, -4.36, -5.902], [1.255, -6.541, -4.368], [-0.004, -4.361, -4.37], [0.004, -8.722, -4.365], [-5.036, 0.004, -4.366], [-1.259, -6.536, -4.362], [-3.776, -2.179, -4.366], [-2.523, -4.36, -4.364], [-1.259, -2.18, -4.368], [-0.001, -1.454, -3.854], [1.257, -7.991, -3.848], [0.001, -5.811, -3.85], [-2.517, -1.454, -3.855], [-1.254, -7.992, -3.851], [-2.523, -5.813, -3.852], [-3.784, -3.634, -3.852], [-1.262, -3.634, -3.854], [0.0, -1.454, -2.313], [1.259, -7.995, -2.313], [0.0, -5.814, -2.313], [-2.518, -1.454, -2.313], [-1.259, -7.995, -2.313], [-2.518, -5.814, -2.313], [-3.777, -3.634, -2.313], [-1.259, -3.634, -2.313], [-3.777, -0.727, -1.799], [-2.518, -7.268, -1.799], [1.259, -5.088, -1.799], [-1.259, -0.727, -1.799], [0.0, -7.268, -1.799], [-1.259, -5.088, -1.799], [-2.518, -2.907, -1.799], [0.0, -2.907, -1.799], [-3.777, -0.727, -0.257], [-2.518, -7.268, -0.257], [1.259, -5.088, -0.257], [-1.259, -0.727, -0.257], [0.0, -7.268, -0.257], [-1.259, -5.088, -0.257], [-2.518, -2.907, -0.257], [0.0, -2.907, -0.257], [-2.518, 0.0, 0.257], [-1.259, -6.541, 0.257], [-2.518, -4.361, 0.257], [0.0, 0.0, 0.257], [1.259, -6.541, 0.257], [0.0, -4.361, 0.257], [-1.259, -2.18, 0.257], [-3.777, -2.18, 0.257], [-2.518, 0.0, 1.799], [-1.259, -6.541, 1.799], [-2.518, -4.361, 1.799], [0.0, 0.0, 1.799], [1.259, -6.541, 1.799], [0.0, -4.361, 1.799], [-1.259, -2.18, 1.799], [-3.777, -2.18, 1.799], [1.259, -7.995, 2.313], [0.0, -5.814, 2.313], [-1.259, -3.634, 2.313], [-1.259, -7.995, 2.313], [-2.518, -5.814, 2.313], [-3.777, -3.634, 2.313], [0.0, -1.454, 2.313], [-2.518, -1.454, 2.313], [1.258, -7.991, 3.85], [-0.0, -5.811, 3.853], [-1.259, -3.631, 3.854], [-1.259, -7.991, 3.853], [-2.515, -5.812, 3.85], [-3.776, -3.63, 3.851], [-0.003, -1.452, 3.854], [-2.52, -1.451, 3.853], [-2.519, -2.906, 4.365], [-3.779, -0.724, 4.37], [-2.52, -7.265, 4.364], [0.001, -7.265, 4.365], [0.002, -2.908, 4.364], [1.262, -5.084, 4.364], [-1.261, -0.721, 4.366], [-1.259, -5.085, 4.369], [-3.773, -0.728, 5.91], [-2.518, -2.907, 5.906], [0.002, -7.269, 5.904], [-2.523, -7.266, 5.902], [-1.256, -0.73, 5.907], [0.003, -2.906, 5.904], [1.259, -5.087, 5.904], [-1.26, -5.09, 5.907], [-3.776, -2.181, 6.418], [-1.256, -2.185, 6.417], [0.004, -8.721, 6.42], [-2.516, -4.362, 6.417], [-0.002, -4.361, 6.412], [-5.032, 0.004, 6.416], [-1.26, -6.545, 6.41], [1.258, -6.54, 6.416], [-3.774, -2.176, 7.964], [-1.255, -2.178, 7.963], [0.002, -8.725, 7.965], [-2.515, -4.358, 7.964], [-2.516, -8.724, 7.963], [-1.259, -6.546, 7.958], [0.004, -4.363, 7.961], [1.262, -6.543, 7.96], [-1.253, -3.633, 8.444], [-3.776, -3.631, 8.447], [0.003, -1.454, 8.457], [-2.515, -1.456, 8.455], [-2.515, -5.814, 8.45], [0.001, -5.819, 8.448], [1.261, -7.996, 8.454], [-1.258, -7.998, 8.455], [-3.778, -3.626, 9.551], [0.012, -1.458, 9.56], [-1.25, -3.63, 9.554], [-2.522, -1.461, 9.557], [-2.508, -5.81, 9.555], [-0.004, -5.818, 9.552], [-1.258, -7.996, 9.556], [1.263, -8.003, 9.557], [-1.255, -4.191, 12.461], [-3.774, -2.723, 12.752], [-1.255, -1.085, 13.039], [1.262, -5.117, 13.701], [-3.774, -0.247, 14.746], [1.256, -7.362, 14.878], [-2.515, -3.04, 15.005], [0.0, -3.042, 15.006], [-1.258, -5.808, 15.255], [-1.258, -0.991, 16.164], [1.26, -4.998, 17.052], [-2.518, -7.744, 17.348], [-0.0, -7.744, 17.347], [-1.259, -3.4, 17.35], [-3.777, -1.804, 17.659], [-1.259, -5.767, 18.543], [-1.261, -0.979, 19.444], [-0.003, -3.763, 19.738], [-2.517, -3.764, 19.738], [-1.26, -8.112, 19.764], [1.258, -6.526, 20.053], [-3.78, -1.762, 20.933]]}, "structure_relaxed_in_r2scan": {"lattice_angstrom": [[-5.035, 0.0, 0.0], [2.518, -8.722, 0.0], [-0.02, 0.37, 38.885]], "species": ["Zr", "W", "W", "W", "Zr", "W", "Zr", "W", "W", "W", "Zr", "H", "H", "H", "H", "H", "H", "H", "H", "C", "C", "C", "C", "C", "C", "C", "C", "C", "C", "C", "C", "C", "C", "C", "C", "C", "C", "C", "C", "C", "C", "C", "C", "C", "C", "C", "C", "C", "C", "C", "C", "C", "C", "C", "C", "C", "C", "C", "C", "C", "C", "C", "C", "C", "C", "C", "C", "C", "C", "C", "C", "C", "C", "C", "C", "C", "C", "C", "C", "C", "C", "C", "C", "C", "C", "C", "C", "C", "C", "C", "C", "C", "C", "C", "C", "C", "C", "C", "C", "C", "C", "C", "C", "C", "C", "C", "C", "C", "C", "C", "C", "C", "C", "C", "C", "C", "C", "C", "C", "C", "C", "C", "C", "C", "C", "C", "C", "C", "C", "C", "C", "C", "C", "C", "C", "C", "C", "C", "C", "C", "C", "C", "C", "C", "C", "C", "C", "C", "C", "C", "C", "C", "C", "C", "C", "C", "C", "C", "C", "C", "C", "C", "C", "C", "C", "C", "C", "C", "C", "C", "C", "C", "C", "C", "C", "C", "C", "C", "C", "H", "H", "H", "H", "H", "H", "H", "H", "Zr", "W", "Zr", "W", "Zr", "W", "W", "W", "Zr", "W", "Zr", "W", "W", "W", "Zr", "W", "Zr", "W", "W", "W", "Zr", "W"], "cartesian_positions_angstrom": [[-1.234, -6.092, -17.197], [-2.496, -0.142, -16.922], [0.016, -0.136, -16.92], [1.287, -4.508, -16.912], [-1.233, -2.912, -16.629], [1.281, -6.875, -15.667], [-3.76, -2.085, -14.876], [-1.233, -0.625, -14.594], [-2.438, -4.811, -14.6], [0.005, -4.868, -14.547], [-1.247, -7.635, -14.314], [0.006, -8.732, -11.627], [-1.256, -6.526, -11.622], [2.516, -8.729, -11.627], [-1.258, -2.182, -11.622], [-3.776, -2.175, -11.62], [1.261, -6.537, -11.624], [-2.517, -4.362, -11.623], [-0.002, -4.365, -11.622], [-1.258, -2.179, -10.517], [0.002, -8.723, -10.516], [1.262, -6.54, -10.52], [-3.776, -2.179, -10.516], [2.52, -8.722, -10.516], [-1.258, -6.542, -10.512], [-2.518, -4.36, -10.517], [-0.001, -4.362, -10.516], [-1.257, -7.996, -10.033], [-2.516, -5.814, -10.032], [-3.778, -3.634, -10.034], [1.261, -7.993, -10.032], [-1.259, -3.635, -10.034], [0.001, -1.454, -10.033], [-2.517, -1.454, -10.033], [0.003, -5.815, -10.03], [-3.777, -3.633, -8.481], [1.26, -7.997, -8.478], [-1.258, -7.996, -8.48], [-2.516, -5.815, -8.48], [0.001, -1.455, -8.48], [-1.259, -3.632, -8.48], [-2.517, -1.453, -8.48], [0.0, -5.814, -8.479], [0.001, -7.268, -7.97], [-3.776, -0.728, -7.969], [-2.517, -7.268, -7.969], [-1.258, -0.729, -7.97], [-2.518, -2.907, -7.967], [-0.0, -2.908, -7.966], [1.26, -5.088, -7.968], [-1.257, -5.087, -7.97], [0.002, -7.267, -6.428], [-2.515, -7.27, -6.427], [-3.777, -0.728, -6.426], [-1.26, -0.727, -6.426], [0.001, -2.908, -6.423], [-2.517, -2.909, -6.424], [1.259, -5.087, -6.424], [-1.258, -5.087, -6.426], [1.262, -6.543, -5.913], [-0.001, -8.72, -5.913], [0.001, -4.36, -5.912], [2.518, -8.722, -5.912], [-1.259, -2.18, -5.911], [-3.776, -2.182, -5.911], [-1.258, -6.544, -5.915], [-2.518, -4.362, -5.913], [1.26, -6.542, -4.368], [0.002, -4.362, -4.369], [-0.0, -8.721, -4.369], [-5.037, 0.002, -4.369], [-1.258, -6.543, -4.372], [-3.777, -2.18, -4.368], [-2.518, -4.363, -4.371], [-1.259, -2.182, -4.368], [-0.001, -1.453, -3.856], [1.257, -7.994, -3.854], [0.0, -5.815, -3.856], [-2.517, -1.454, -3.857], [-1.259, -7.996, -3.854], [-2.516, -5.816, -3.857], [-3.775, -3.634, -3.856], [-1.259, -3.636, -3.858], [0.0, -1.454, -2.313], [1.259, -7.995, -2.313], [0.0, -5.814, -2.313], [-2.518, -1.454, -2.313], [-1.259, -7.995, -2.313], [-2.518, -5.814, -2.313], [-3.777, -3.634, -2.313], [-1.259, -3.634, -2.313], [-3.777, -0.727, -1.799], [-2.518, -7.268, -1.799], [1.259, -5.088, -1.799], [-1.259, -0.727, -1.799], [0.0, -7.268, -1.799], [-1.259, -5.088, -1.799], [-2.518, -2.907, -1.799], [0.0, -2.907, -1.799], [-3.777, -0.727, -0.257], [-2.518, -7.268, -0.257], [1.259, -5.088, -0.257], [-1.259, -0.727, -0.257], [0.0, -7.268, -0.257], [-1.259, -5.088, -0.257], [-2.518, -2.907, -0.257], [0.0, -2.907, -0.257], [-2.518, 0.0, 0.257], [-1.259, -6.541, 0.257], [-2.518, -4.361, 0.257], [0.0, 0.0, 0.257], [1.259, -6.541, 0.257], [0.0, -4.361, 0.257], [-1.259, -2.18, 0.257], [-3.777, -2.18, 0.257], [-2.518, 0.0, 1.799], [-1.259, -6.541, 1.799], [-2.518, -4.361, 1.799], [0.0, 0.0, 1.799], [1.259, -6.541, 1.799], [0.0, -4.361, 1.799], [-1.259, -2.18, 1.799], [-3.777, -2.18, 1.799], [1.259, -7.995, 2.313], [0.0, -5.814, 2.313], [-1.259, -3.634, 2.313], [-1.259, -7.995, 2.313], [-2.518, -5.814, 2.313], [-3.777, -3.634, 2.313], [0.0, -1.454, 2.313], [-2.518, -1.454, 2.313], [1.26, -7.995, 3.856], [-0.0, -5.816, 3.858], [-1.257, -3.633, 3.857], [-1.259, -7.996, 3.856], [-2.518, -5.813, 3.856], [-3.776, -3.633, 3.857], [0.002, -1.453, 3.857], [-2.516, -1.455, 3.857], [-2.517, -2.908, 4.37], [-3.774, -0.728, 4.371], [-2.516, -7.267, 4.369], [0.0, -7.27, 4.369], [0.001, -2.906, 4.371], [1.258, -5.087, 4.37], [-1.258, -0.727, 4.371], [-1.258, -5.087, 4.372], [-3.776, -0.726, 5.915], [-2.519, -2.906, 5.915], [0.002, -7.267, 5.914], [-2.517, -7.269, 5.914], [-1.259, -0.726, 5.915], [0.0, -2.908, 5.916], [1.262, -5.089, 5.913], [-1.258, -5.091, 5.916], [-3.778, -2.179, 6.425], [-1.258, -2.181, 6.426], [0.001, -8.721, 6.428], [-2.514, -4.361, 6.426], [0.001, -4.363, 6.426], [-5.035, -0.001, 6.428], [-1.259, -6.543, 6.427], [1.261, -6.541, 6.429], [-3.777, -2.183, 7.976], [-1.26, -2.181, 7.977], [-0.0, -8.721, 7.979], [-2.518, -4.362, 7.978], [-2.518, -8.722, 7.979], [-1.256, -6.538, 7.979], [-0.0, -4.357, 7.978], [1.258, -6.535, 7.98], [-1.26, -3.634, 8.461], [-3.775, -3.634, 8.467], [0.001, -1.455, 8.46], [-2.519, -1.454, 8.461], [-2.515, -5.814, 8.468], [-0.001, -5.81, 8.467], [1.259, -7.992, 8.46], [-1.259, -7.993, 8.465], [-3.776, -3.634, 9.574], [0.006, -1.46, 9.567], [-1.259, -3.621, 9.573], [-2.524, -1.461, 9.568], [-2.521, -5.815, 9.573], [0.004, -5.81, 9.572], [-1.261, -7.994, 9.568], [1.261, -7.989, 9.564], [-1.263, -4.148, 12.28], [-3.773, -2.616, 12.529], [-1.261, -1.065, 12.816], [1.255, -5.163, 13.559], [-3.768, -0.265, 14.502], [1.267, -7.391, 14.714], [-2.526, -3.047, 14.789], [0.004, -3.046, 14.789], [-1.258, -5.799, 15.059], [-1.256, -1.028, 15.968], [1.261, -5.01, 16.827], [-2.518, -7.758, 17.166], [0.003, -7.766, 17.169], [-1.257, -3.414, 17.162], [-3.776, -1.818, 17.457], [-1.259, -5.763, 18.365], [-1.259, -0.991, 19.277], [0.0, -3.776, 19.582], [-2.515, -3.776, 19.58], [-1.258, -8.121, 19.574], [1.26, -6.533, 19.889], [-3.776, -1.768, 20.76]]}}, {"contact_face": "(311)", "contact_strains_percent": [-2.5, -6.7], "area_angstrom2": 43.9, "formula": "C160H16W21Zr12", "electron_barrier_eV": 4.1, "hole_barrier_eV": 1.2, "interface_energy_J_per_m2": 1.89, "rough_electron_barriers_at_the_semiconductors_upper_and_lower_faces_from_the_field_in_its_middle_eV": [4.03, 4.17], "k_mesh": [6, 4, 1], "largest_force_eV_per_angstrom": 0.236, "relaxation_settled": true, "thickest_mixed_layer_angstrom": 0.0, "contact_atoms": 33, "contact_atoms_over_3.6_angstrom_from_the_semiconductors": 33, "structure_from_the_learned_potential": {"lattice_angstrom": [[-5.035, 0.0, 0.0], [2.518, -8.722, 0.0], [1.965, -1.798, 39.167]], "species": ["Zr", "W", "W", "W", "Zr", "W", "Zr", "W", "W", "W", "Zr", "H", "H", "H", "H", "H", "H", "H", "H", "C", "C", "C", "C", "C", "C", "C", "C", "C", "C", "C", "C", "C", "C", "C", "C", "C", "C", "C", "C", "C", "C", "C", "C", "C", "C", "C", "C", "C", "C", "C", "C", "C", "C", "C", "C", "C", "C", "C", "C", "C", "C", "C", "C", "C", "C", "C", "C", "C", "C", "C", "C", "C", "C", "C", "C", "C", "C", "C", "C", "C", "C", "C", "C", "C", "C", "C", "C", "C", "C", "C", "C", "C", "C", "C", "C", "C", "C", "C", "C", "C", "C", "C", "C", "C", "C", "C", "C", "C", "C", "C", "C", "C", "C", "C", "C", "C", "C", "C", "C", "C", "C", "C", "C", "C", "C", "C", "C", "C", "C", "C", "C", "C", "C", "C", "C", "C", "C", "C", "C", "C", "C", "C", "C", "C", "C", "C", "C", "C", "C", "C", "C", "C", "C", "C", "C", "C", "C", "C", "C", "C", "C", "C", "C", "C", "C", "C", "C", "C", "C", "C", "C", "C", "C", "C", "C", "C", "C", "C", "C", "H", "H", "H", "H", "H", "H", "H", "H", "Zr", "W", "Zr", "W", "Zr", "W", "W", "W", "Zr", "W", "Zr", "W", "W", "W", "Zr", "W", "Zr", "W", "W", "W", "Zr", "W"], "cartesian_positions_angstrom": [[0.015, -6.66, -17.271], [-3.77, -3.883, -16.988], [-1.244, -3.884, -16.987], [-2.501, -8.24, -16.982], [-2.504, -1.094, -16.726], [-2.499, -5.895, -15.736], [0.003, -1.955, -14.98], [-2.528, -3.467, -14.734], [1.27, -7.959, -14.662], [-1.215, -7.997, -14.668], [0.015, -5.136, -14.417], [-3.772, -2.184, -11.606], [0.005, -0.001, -11.606], [-0.004, -8.712, -11.605], [1.256, -6.546, -11.606], [0.001, -4.361, -11.611], [-1.256, -2.186, -11.603], [-2.511, -4.364, -11.608], [-1.26, -6.551, -11.605], [-3.774, -2.182, -10.502], [-2.517, -0.002, -10.503], [0.002, -0.003, -10.502], [1.257, -6.539, -10.501], [-1.254, -2.18, -10.498], [-2.516, -4.357, -10.502], [0.001, -4.361, -10.5], [-1.258, -6.54, -10.501], [1.262, -7.994, -10.021], [-2.514, -1.456, -10.02], [0.005, -1.454, -10.017], [-1.258, -7.995, -10.023], [-2.518, -5.812, -10.023], [-0.0, -5.812, -10.022], [-1.255, -3.633, -10.018], [-3.776, -3.634, -10.015], [1.254, -7.995, -8.475], [-2.521, -1.455, -8.478], [-1.262, -7.996, -8.477], [0.0, -1.456, -8.474], [-0.0, -5.813, -8.476], [-2.515, -5.808, -8.478], [-1.261, -3.633, -8.474], [-3.778, -3.63, -8.473], [-1.257, -5.085, -7.961], [-2.52, -7.263, -7.963], [-3.777, -0.728, -7.965], [1.259, -5.085, -7.963], [-0.004, -7.266, -7.96], [-0.003, -2.907, -7.965], [-2.518, -2.906, -7.962], [-1.26, -0.73, -7.966], [-2.516, -7.27, -6.419], [-3.779, -0.729, -6.422], [-1.258, -5.086, -6.42], [1.26, -5.086, -6.421], [0.002, -7.27, -6.418], [-2.512, -2.908, -6.421], [0.004, -2.908, -6.424], [-1.261, -0.73, -6.423], [-3.773, -2.185, -5.907], [-0.001, -8.726, -5.906], [-2.517, -4.361, -5.903], [-2.522, -8.724, -5.907], [-1.253, -2.182, -5.907], [1.262, -6.54, -5.907], [0.001, -4.361, -5.907], [-1.257, -6.541, -5.905], [-3.778, -2.184, -4.368], [-2.52, 0.001, -4.365], [0.0, 0.001, -4.367], [-0.0, -4.362, -4.367], [-2.519, -4.362, -4.363], [1.257, -6.541, -4.367], [-1.26, -2.183, -4.366], [-1.262, -6.538, -4.365], [-0.0, -1.454, -3.855], [1.258, -7.996, -3.854], [-0.002, -5.815, -3.852], [-2.52, -1.454, -3.854], [-1.261, -7.992, -3.854], [-2.521, -5.816, -3.851], [-3.778, -3.636, -3.852], [-1.259, -3.636, -3.851], [0.0, -1.454, -2.313], [1.259, -7.995, -2.313], [0.0, -5.814, -2.313], [-2.518, -1.454, -2.313], [-1.259, -7.995, -2.313], [-2.518, -5.814, -2.313], [-3.777, -3.634, -2.313], [-1.259, -3.634, -2.313], [-3.777, -0.727, -1.799], [-2.518, -7.268, -1.799], [1.259, -5.088, -1.799], [-1.259, -0.727, -1.799], [0.0, -7.268, -1.799], [-1.259, -5.088, -1.799], [-2.518, -2.907, -1.799], [0.0, -2.907, -1.799], [-3.777, -0.727, -0.257], [-2.518, -7.268, -0.257], [1.259, -5.088, -0.257], [-1.259, -0.727, -0.257], [0.0, -7.268, -0.257], [-1.259, -5.088, -0.257], [-2.518, -2.907, -0.257], [0.0, -2.907, -0.257], [-2.518, 0.0, 0.257], [-1.259, -6.541, 0.257], [-2.518, -4.361, 0.257], [0.0, 0.0, 0.257], [1.259, -6.541, 0.257], [0.0, -4.361, 0.257], [-1.259, -2.18, 0.257], [-3.777, -2.18, 0.257], [-2.518, 0.0, 1.799], [-1.259, -6.541, 1.799], [-2.518, -4.361, 1.799], [0.0, 0.0, 1.799], [1.259, -6.541, 1.799], [0.0, -4.361, 1.799], [-1.259, -2.18, 1.799], [-3.777, -2.18, 1.799], [1.259, -7.995, 2.313], [0.0, -5.814, 2.313], [-1.259, -3.634, 2.313], [-1.259, -7.995, 2.313], [-2.518, -5.814, 2.313], [-3.777, -3.634, 2.313], [0.0, -1.454, 2.313], [-2.518, -1.454, 2.313], [1.258, -7.992, 3.856], [-0.0, -5.812, 3.85], [-1.258, -3.632, 3.854], [-1.264, -7.99, 3.856], [-2.518, -5.812, 3.855], [-3.779, -3.632, 3.855], [-0.006, -1.453, 3.85], [-2.52, -1.455, 3.853], [-3.781, -0.727, 4.36], [-1.262, -0.726, 4.366], [-1.258, -5.087, 4.363], [-0.001, -2.904, 4.366], [-0.002, -7.264, 4.368], [1.257, -5.087, 4.364], [-2.522, -7.264, 4.366], [-2.518, -2.907, 4.365], [-3.776, -0.724, 5.903], [-1.26, -5.09, 5.905], [-1.259, -0.727, 5.908], [1.257, -5.088, 5.907], [0.001, -7.271, 5.911], [-0.003, -2.904, 5.905], [-2.519, -2.911, 5.904], [-2.521, -7.267, 5.905], [-1.263, -2.183, 6.422], [-3.777, -2.18, 6.416], [1.259, -6.543, 6.425], [-1.261, -6.545, 6.422], [0.002, 0.002, 6.422], [-2.518, -4.362, 6.427], [-2.518, -0.002, 6.424], [-0.003, -4.356, 6.424], [-1.262, -2.18, 7.967], [-3.778, -2.182, 7.964], [1.259, -6.544, 7.969], [-2.517, -4.364, 7.971], [-1.261, -6.544, 7.968], [-2.525, -8.719, 7.965], [-0.002, -8.718, 7.965], [0.0, -4.356, 7.97], [-0.001, -1.451, 8.442], [-1.262, -3.634, 8.459], [-2.518, -5.816, 8.455], [-2.522, -1.449, 8.445], [-0.002, -5.813, 8.446], [1.254, -7.996, 8.448], [-1.263, -7.999, 8.445], [-3.772, -3.632, 8.453], [0.011, -1.459, 9.55], [-1.265, -3.642, 9.561], [-2.516, -5.81, 9.557], [-2.526, -1.454, 9.548], [-0.008, -5.803, 9.548], [-1.264, -7.987, 9.547], [1.256, -7.99, 9.551], [-3.764, -3.629, 9.555], [-0.535, -1.241, 12.509], [-3.056, -2.714, 12.8], [-0.529, -4.36, 13.076], [-3.057, -0.322, 13.756], [-3.051, -5.198, 14.788], [-0.538, -6.793, 14.918], [-1.794, -2.403, 15.051], [-4.315, -2.401, 15.053], [1.981, -8.361, 15.303], [-0.535, -4.454, 16.211], [-3.056, -0.447, 17.1], [0.722, -6.422, 17.393], [-0.539, -2.043, 17.392], [-1.796, -6.421, 17.392], [-3.055, -3.643, 17.704], [1.982, -8.398, 18.591], [-0.54, -4.463, 19.49], [-4.316, -1.679, 19.781], [-3.056, -6.052, 19.806], [-1.795, -1.678, 19.782], [-0.536, -7.638, 20.105], [-3.058, -3.679, 20.975]]}, "structure_relaxed_in_r2scan": {"lattice_angstrom": [[-5.035, 0.0, 0.0], [2.518, -8.722, 0.0], [1.961, -1.768, 38.835]], "species": ["Zr", "W", "W", "W", "Zr", "W", "Zr", "W", "W", "W", "Zr", "H", "H", "H", "H", "H", "H", "H", "H", "C", "C", "C", "C", "C", "C", "C", "C", "C", "C", "C", "C", "C", "C", "C", "C", "C", "C", "C", "C", "C", "C", "C", "C", "C", "C", "C", "C", "C", "C", "C", "C", "C", "C", "C", "C", "C", "C", "C", "C", "C", "C", "C", "C", "C", "C", "C", "C", "C", "C", "C", "C", "C", "C", "C", "C", "C", "C", "C", "C", "C", "C", "C", "C", "C", "C", "C", "C", "C", "C", "C", "C", "C", "C", "C", "C", "C", "C", "C", "C", "C", "C", "C", "C", "C", "C", "C", "C", "C", "C", "C", "C", "C", "C", "C", "C", "C", "C", "C", "C", "C", "C", "C", "C", "C", "C", "C", "C", "C", "C", "C", "C", "C", "C", "C", "C", "C", "C", "C", "C", "C", "C", "C", "C", "C", "C", "C", "C", "C", "C", "C", "C", "C", "C", "C", "C", "C", "C", "C", "C", "C", "C", "C", "C", "C", "C", "C", "C", "C", "C", "C", "C", "C", "C", "C", "C", "C", "C", "C", "C", "H", "H", "H", "H", "H", "H", "H", "H", "Zr", "W", "Zr", "W", "Zr", "W", "W", "W", "Zr", "W", "Zr", "W", "W", "W", "Zr", "W", "Zr", "W", "W", "W", "Zr", "W"], "cartesian_positions_angstrom": [[0.015, -6.676, -17.222], [-3.761, -3.907, -16.94], [-1.247, -3.904, -16.943], [-2.507, -8.26, -16.936], [-2.505, -1.131, -16.653], [-2.503, -5.897, -15.689], [0.005, -1.963, -14.895], [-2.519, -3.441, -14.622], [1.243, -7.919, -14.591], [-1.204, -7.957, -14.607], [0.011, -5.139, -14.335], [-3.777, -2.18, -11.619], [0.001, 0.007, -11.618], [0.0, -8.715, -11.62], [1.261, -6.549, -11.621], [-0.0, -4.352, -11.622], [-1.256, -2.179, -11.621], [-2.516, -4.362, -11.628], [-1.261, -6.553, -11.624], [-3.776, -2.178, -10.513], [-2.517, 0.001, -10.514], [0.001, 0.003, -10.512], [1.259, -6.542, -10.515], [-1.258, -2.178, -10.515], [-2.516, -4.362, -10.519], [-0.001, -4.363, -10.509], [-1.258, -6.545, -10.518], [1.259, -7.994, -10.028], [-2.517, -1.452, -10.028], [0.0, -1.45, -10.029], [-1.258, -7.996, -10.026], [-2.516, -5.816, -10.03], [-0.001, -5.817, -10.03], [-1.26, -3.632, -10.03], [-3.775, -3.634, -10.035], [1.259, -7.994, -8.479], [-2.517, -1.454, -8.478], [-1.258, -7.995, -8.476], [0.001, -1.454, -8.479], [-0.001, -5.812, -8.479], [-2.518, -5.812, -8.478], [-1.259, -3.633, -8.477], [-3.778, -3.635, -8.483], [-1.26, -5.086, -7.967], [-2.518, -7.267, -7.969], [-3.776, -0.727, -7.968], [1.258, -5.087, -7.968], [0.001, -7.266, -7.969], [0.001, -2.907, -7.968], [-2.52, -2.908, -7.969], [-1.258, -0.726, -7.968], [-2.517, -7.268, -6.425], [-3.774, -0.726, -6.425], [-1.257, -5.089, -6.424], [1.261, -5.088, -6.425], [0.002, -7.269, -6.426], [-2.518, -2.908, -6.426], [0.003, -2.907, -6.424], [-1.256, -0.727, -6.425], [-3.774, -2.178, -5.91], [0.004, -8.722, -5.911], [-2.516, -4.361, -5.912], [-2.515, -8.722, -5.91], [-1.258, -2.182, -5.914], [1.26, -6.541, -5.91], [0.002, -4.361, -5.911], [-1.258, -6.543, -5.911], [-3.777, -2.179, -4.368], [-2.519, 0.001, -4.369], [-0.002, 0.001, -4.368], [0.0, -4.36, -4.369], [-2.517, -4.361, -4.37], [1.258, -6.54, -4.368], [-1.258, -2.181, -4.371], [-1.258, -6.541, -4.368], [-0.001, -1.453, -3.854], [1.257, -7.994, -3.855], [-0.0, -5.813, -3.854], [-2.516, -1.453, -3.855], [-1.26, -7.995, -3.855], [-2.518, -5.814, -3.854], [-3.776, -3.633, -3.855], [-1.259, -3.634, -3.854], [0.0, -1.454, -2.313], [1.259, -7.995, -2.313], [0.0, -5.814, -2.313], [-2.518, -1.454, -2.313], [-1.259, -7.995, -2.313], [-2.518, -5.814, -2.313], [-3.777, -3.634, -2.313], [-1.259, -3.634, -2.313], [-3.777, -0.727, -1.799], [-2.518, -7.268, -1.799], [1.259, -5.088, -1.799], [-1.259, -0.727, -1.799], [0.0, -7.268, -1.799], [-1.259, -5.088, -1.799], [-2.518, -2.907, -1.799], [0.0, -2.907, -1.799], [-3.777, -0.727, -0.257], [-2.518, -7.268, -0.257], [1.259, -5.088, -0.257], [-1.259, -0.727, -0.257], [0.0, -7.268, -0.257], [-1.259, -5.088, -0.257], [-2.518, -2.907, -0.257], [0.0, -2.907, -0.257], [-2.518, 0.0, 0.257], [-1.259, -6.541, 0.257], [-2.518, -4.361, 0.257], [0.0, 0.0, 0.257], [1.259, -6.541, 0.257], [0.0, -4.361, 0.257], [-1.259, -2.18, 0.257], [-3.777, -2.18, 0.257], [-2.518, 0.0, 1.799], [-1.259, -6.541, 1.799], [-2.518, -4.361, 1.799], [0.0, 0.0, 1.799], [1.259, -6.541, 1.799], [0.0, -4.361, 1.799], [-1.259, -2.18, 1.799], [-3.777, -2.18, 1.799], [1.259, -7.995, 2.313], [0.0, -5.814, 2.313], [-1.259, -3.634, 2.313], [-1.259, -7.995, 2.313], [-2.518, -5.814, 2.313], [-3.777, -3.634, 2.313], [0.0, -1.454, 2.313], [-2.518, -1.454, 2.313], [1.259, -7.996, 3.855], [0.0, -5.813, 3.857], [-1.258, -3.632, 3.854], [-1.258, -7.998, 3.854], [-2.517, -5.812, 3.856], [-3.776, -3.634, 3.855], [-0.001, -1.451, 3.856], [-2.517, -1.452, 3.855], [-3.776, -0.728, 4.37], [-1.26, -0.727, 4.372], [-1.259, -5.085, 4.369], [0.001, -2.905, 4.37], [-0.0, -7.268, 4.37], [1.26, -5.087, 4.368], [-2.517, -7.268, 4.369], [-2.518, -2.906, 4.371], [-3.776, -0.727, 5.912], [-1.257, -5.089, 5.912], [-1.258, -0.725, 5.914], [1.26, -5.09, 5.91], [-0.001, -7.266, 5.912], [0.002, -2.911, 5.915], [-2.515, -2.911, 5.916], [-2.517, -7.267, 5.914], [-1.256, -2.179, 6.42], [-3.775, -2.18, 6.42], [1.258, -6.541, 6.425], [-1.258, -6.54, 6.426], [0.001, -0.0, 6.426], [-2.517, -4.366, 6.423], [-2.518, 0.002, 6.423], [0.003, -4.366, 6.424], [-1.259, -2.185, 7.97], [-3.772, -2.183, 7.971], [1.258, -6.539, 7.975], [-2.517, -4.359, 7.975], [-1.259, -6.541, 7.974], [-2.518, -8.726, 7.976], [-0.0, -8.726, 7.975], [0.001, -4.357, 7.976], [0.002, -1.46, 8.453], [-1.259, -3.637, 8.46], [-2.517, -5.813, 8.464], [-2.515, -1.458, 8.462], [-0.001, -5.811, 8.462], [1.258, -7.994, 8.463], [-1.259, -7.994, 8.466], [-3.774, -3.634, 8.46], [0.015, -1.465, 9.568], [-1.264, -3.631, 9.568], [-2.521, -5.806, 9.568], [-2.523, -1.46, 9.57], [0.003, -5.813, 9.568], [-1.252, -7.997, 9.57], [1.251, -7.992, 9.569], [-3.775, -3.636, 9.568], [-0.533, -1.291, 12.21], [-3.059, -2.824, 12.461], [-0.536, -4.379, 12.749], [-3.054, -0.284, 13.486], [-3.064, -5.182, 14.432], [-0.545, -6.776, 14.641], [-1.801, -2.397, 14.719], [-4.309, -2.398, 14.719], [1.977, -8.366, 14.99], [-0.542, -4.417, 15.897], [-3.06, -0.433, 16.757], [0.715, -6.4, 17.098], [-0.542, -2.03, 17.091], [-1.799, -6.405, 17.096], [-3.059, -3.625, 17.385], [1.978, -8.399, 18.293], [-0.54, -4.451, 19.204], [-4.32, -1.666, 19.507], [-3.06, -6.041, 19.505], [-1.799, -1.666, 19.506], [-0.541, -7.63, 19.817], [-3.058, -3.673, 20.688]]}}], "notes_on_the_results": {"notes": ["the search could add or remove atoms at the chemical potentials given, as if from a reservoir, and the interface energy includes what that gained; had the two crystals been their only source, with pure elements left over, the same cells would give 1.95 J/m², or less if those elements reacted in turn"]}, "run_times": ["structure search with the learned potential PET-MAD, 4 runs (101 to 209 atoms): 707 to 1,885 s each on 16 vCPUs (AMD EPYC, Intel Xeon).", "r²SCAN relaxation in our DFT code, 2 runs (209 atoms): 494 to 718 s each on 16 vCPUs (AMD EPYC).", "r²SCAN single point in our DFT code, 2 runs (209 atoms): 513 to 638 s each on 16 vCPUs (AMD EPYC)."]}